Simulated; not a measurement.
{"formula": "Zn2TiO4", "space_group": "P4_322", "property": "point defect", "of": {"defect": "interstitial O"}, "method": {"name": "HSE06 supercell at one k-point, with the atoms held where r²SCAN left them after a search in PBEsol, and corrected for its size", "program": "VASP 6.6.1, with our DFT code for the band gap and the permittivities, and pydefect 0.10.1 for the correction", "known_error": "This sort of defect wasn't checked systematically, but donors' levels deeper than 0.1 eV were 0.3 eV from measured ones on average, and anion vacancies' 0.5 eV."}, "notes": ["Charges from +2 to −2 were calculated, in a supercell of 112 atoms whose images lie 11.9 Å apart. There, at one mean-value k-point, away from Γ, VASP relaxed 18 defect structures with PBEsol, and then, with r²SCAN, the best at each charge that the defect held. A relaxation stops, often at its first step in the second functional, once it is predicted to gain under 4 meV more in the first or 8 meV in the second, and that gain is counted. One that runs out of steps may have up to 50 meV left. The size correction (after Kumagai and Oba) uses a static permittivity of 20 to 27 by axis.", "VASP then ran HSE06 on six of the defect's structures and on the perfect cell, with the atoms held. Those are the states that were stable in r²SCAN or might become so, and the hybrid hasn't tested any other charge. The valence-band top is the perfect cell's highest level, moved by r²SCAN's step from its k-point to the true top, and the gap of 4.2 eV is HSE06's by our DFT code.", "Each charge's spin was chosen at a k-point that splits degenerate levels, and in PBEsol unless another came close there, so a higher one may be the true one. Only its likeliest places were calculated, so a lower one may have been missed. Only the nearest neighbours are listed, so longer bonds may be left out.", "In such a compound of Ti, HSE06's gap may be too wide as well as too narrow, and the levels' depths err with it.", "The remaining notes are on the crystal's structure and ground state.", "The gap in r²SCAN is typically 20 to 30% too narrow, by our tests."], "caution": "Some of these results are doubtful; see the notes after them.", "structure": {"cell": {"a": 5.999, "c": 8.38}, "sites": [["Zn", "4a", 0, 0.2432, 0], ["Zn", "4c", 0.2534, 0.2534, 0.625], ["Ti", "4b", 0.5, 0.2376, 0], ["O", "8d", 0.0244, 0.2646, 0.2503], ["O", "8d", 0.265, 0.4844, 0.0168]], "relaxed_in": "r²SCAN", "starting_structure": "a measured one from the Crystallography Open Database"}, "values": {"host_band_gap_eV": 4.16, "stable_charges": [2, 0, -2], "further_charges_may_be_stable": true, "transition_levels": [{"charges": "+2/0", "above_valence_band_eV": 0.59, "below_conduction_band_eV": 3.57}, {"charges": "0/-2", "above_valence_band_eV": 2.92, "below_conduction_band_eV": 1.24}]}, "ground_state": {"method": "r²SCAN", "program": "our DFT code", "energy_above_hull_meV_per_atom": 13, "magnetic_order": "none"}, "notes_on_the_results": {"notes": ["As the Fermi level rises through the gap, the defect's charge goes from +2 to 0, then −2. (+2/0) lies 0.59 eV above the valence-band top and 3.57 eV below the conduction-band bottom. It takes more than one electron at once, but there the charge +1 lies 0.07 eV higher, so near that a negative U isn't shown. (0/−2) lies 2.92 eV above the valence-band top and 1.24 eV below the conduction-band bottom. It takes more than one electron at once, but there the charge −1 lies 0.01 eV higher, so near that a negative U isn't shown.", "Counting from the valence-band top, the study from r²SCAN's energies, in the same gap, has (+2/+1) at 0.78 eV; (+1/0) at 1.00 eV; (0/−1) at 2.65 eV; (−1/−2) at 2.96 eV.", "At a charge of −2, it has 4 Zn at 1.91 to 2.03 Å, and one O atom has moved 0.9 Å away from it. At a charge of 0, it has 1 O at 1.49 Å. At a charge of +2, with two unpaired electrons and 62% of the atoms' spin on two O, it has 1 O at 1.30 Å.", "At a charge of +2, HSE06 leaves a force of 2.4 eV/Å, net of any in the perfect cell, on an atom, so that state might gain up to some tenths of an eV by relaxing."]}, "run_times": {"this_property": ["Our DFT code, r²SCAN single point (28 atoms, 36 k-points): 11 s on 4 vCPUs (AMD EPYC 9R45).", "Our DFT code, HSE06 single point with band energies (28 atoms, 32 k-points, bands at 3 k-points): 2.1 min on 16 vCPUs (AMD EPYC).", "Our DFT code, r²SCAN single point with band energies (28 atoms, 64 k-points, bands at 4 k-points): 30 s on 4 vCPUs (AMD EPYC).", "Our DFT code, r²SCAN DFPT Γ-point phonons, permittivity and Born charges with their ground state (28 atoms, 64 k-points, further k-points of its own for the field's response): 11 min on 4 vCPUs (Intel Xeon Platinum 8259CL).", "pydefect, finite-size charge corrections, 28 runs: 2 to 3 s each on 4 vCPUs, summing to 68 s.", "Its runs, timed or not, include those on the perfect crystal, and the semilocal search for the defect's structures."]}}